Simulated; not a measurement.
{"material": "amorphous B₀.₈La₀.₂O₁.₅ on 4H-SiC", "family": "amorphous insulators on GaN and silicon carbide", "design": {"channel": "4H-SiC", "host": "B", "guest": "La", "share": 0.2, "nitrogen": 0}, "what": "one periodic stack of amorphous B₀.₈La₀.₂O₁.₅ and 4H-SiC(0001), with two interfaces", "formula": "La9B37C120H24O81Si120", "method": "Quenched from the melt with the learned potential PET-MAD, and partly relaxed in r²SCAN with the channel's inner planes held. The barriers use this stack's line-up, HSE06 edges for the channel, and dielectric-dependent PBE0 edges for the vibrating glass. The channel is two mirrored halves, whose backs are capped with hydrogen and face each other across a gap.", "check_against_measurements": {"summary": "Barriers for holes were compared with 18 photoemission values from three groups, mostly of simple oxides on GaN. A change of insulator within one group's values was 0.63 eV off, against 1.03 eV for predicting no change, but among the metal oxides alone it was hardly better than predicting no change. Barriers for electrons failed the same check (1.6 eV off, no better than no change), and oxynitrides, the interface's own dipole and the other properties are unchecked.", "properties": {"barrier for holes": {"bar": "missed, with an error in a change of 0.63 eV, where 0.5 was allowed and predicting no change gives 1.03", "least_change_taken_as_resolved": "0.65 eV"}}, "failed": {"barrier for electrons": "an error in a change of 1.63 eV, against a bar of 0.50 and 1.60 for predicting no change"}}, "known_limit": "Against 12 measured cases on GaN and SiC, ten of this method's conduction edges were within about 0.8 eV, as often high as low. MgO's was about 3 eV too low, and that of an oxide of Al and Ti 1.5 eV too high. So a change in the barrier for electrons between insulators was no better than predicting none.", "caveats": ["By our own rule, a cell is partly crystallised if its cations' strongest Bragg peak is over half a perfect crystal's. Glassy ones have 0.15 to 0.4 of it, and some lie between.", "The hybrid's gaps of these glasses can miss those of real films by about 2 eV either way. Silica's is 9.9 eV against a measured 8.9 (Afanas'ev and Stesmans, 2000), and MgO's barriers on GaN are 2.3 eV for holes and 0.1 for electrons, against a measured 1.2 and 2.8 (Supardan and colleagues, 2019)."], "quench_ps": 13.8, "partly_crystallised": false, "strongest_bragg_peak_of_the_cations": 0.132, "barriers_ev": {"electrons": 3.665, "holes": 1.282}, "r2scan_gap_at_one_k_point_ev": 2.12, "largest_force_left_ev_angstrom": 0.161, "structure_from_learned_potential": {"lattice_angstrom": [[9.228, 5.328, 0.0], [-9.228, 5.328, 0.0], [0.0, 0.0, 46.972]], "sites_fractional": [["Si", 0.0037, 0.5053, 0.583], ["Si", 0.155, 0.8332, 0.5833], ["Si", 0.9939, 0.0014, 0.582], ["Si", 0.168, 0.337, 0.5859], ["Si", 0.3259, 0.6705, 0.583], ["Si", 0.3313, 0.1656, 0.5835], ["Si", 0.5051, 0.5087, 0.5843], ["Si", 0.6637, 0.8293, 0.5832], ["Si", 0.4929, 0.0051, 0.5856], ["Si", 0.6688, 0.3377, 0.5829], ["Si", 0.8353, 0.6703, 0.5804], ["Si", 0.8338, 0.1629, 0.5833], ["C", 0.1629, 0.6712, 0.5687], ["C", 0.3272, 0.998, 0.5703], ["C", 0.1658, 0.1699, 0.5713], ["C", 0.3337, 0.5038, 0.5717], ["C", 0.4979, 0.8375, 0.5722], ["C", 0.4995, 0.3364, 0.5714], ["C", 0.667, 0.6676, 0.5686], ["C", 0.8275, 0.9973, 0.5688], ["C", 0.6657, 0.1676, 0.5718], ["C", 0.8348, 0.5011, 0.5698], ["C", 0.9976, 0.8385, 0.5683], ["C", 0.0004, 0.3346, 0.5713], ["Si", 0.1661, 0.6678, 0.5293], ["Si", 0.3319, 0.9989, 0.53], ["Si", 0.1667, 0.1677, 0.5303], ["Si", 0.3332, 0.5003, 0.5305], ["Si", 0.4996, 0.8346, 0.5305], ["Si", 0.4999, 0.3341, 0.5302], ["Si", 0.6665, 0.6669, 0.5291], ["Si", 0.8319, 0.999, 0.5292], ["Si", 0.6663, 0.1664, 0.5303], ["Si", 0.8336, 0.4997, 0.5294], ["Si", 0.0, 0.8347, 0.5289], ["Si", 0.0005, 0.3336, 0.5303], ["C", 0.1667, 0.5, 0.5165], ["C", 0.3333, 0.8333, 0.5165], ["C", 0.1667, 1.0, 0.5165], ["C", 0.3333, 0.3333, 0.5165], ["C", 0.5, 0.6667, 0.5165], ["C", 0.5, 0.1667, 0.5165], ["C", 0.6667, 0.5, 0.5165], ["C", 0.8333, 0.8333, 0.5165], ["C", 0.6667, 1.0, 0.5165], ["C", 0.8333, 0.3333, 0.5165], ["C", 0.0, 0.6667, 0.5165], ["C", 0.0, 0.1667, 0.5165], ["Si", 0.1667, 0.5, 0.4762], ["Si", 0.3333, 0.8333, 0.4762], ["Si", 0.1667, 1.0, 0.4762], ["Si", 0.3333, 0.3333, 0.4762], ["Si", 0.5, 0.6667, 0.4762], ["Si", 0.5, 0.1667, 0.4762], ["Si", 0.6667, 0.5, 0.4762], ["Si", 0.8333, 0.8333, 0.4762], ["Si", 0.6667, 1.0, 0.4762], ["Si", 0.8333, 0.3333, 0.4762], ["Si", 0.0, 0.6667, 0.4762], ["Si", 0.0, 0.1667, 0.4762], ["C", 0.1667, 0.6667, 0.4628], ["C", 0.3333, 0.0, 0.4628], ["C", 0.1667, 0.1667, 0.4628], ["C", 0.3333, 0.5, 0.4628], ["C", 0.5, 0.8333, 0.4628], ["C", 0.5, 0.3333, 0.4628], ["C", 0.6667, 0.6667, 0.4628], ["C", 0.8333, 0.0, 0.4628], ["C", 0.6667, 0.1667, 0.4628], ["C", 0.8333, 0.5, 0.4628], ["C", 0.0, 0.8333, 0.4628], ["C", 0.0, 0.3333, 0.4628], ["Si", 0.1667, 0.6667, 0.4226], ["Si", 0.3333, 0.0, 0.4226], ["Si", 0.1667, 0.1667, 0.4226], ["Si", 0.3333, 0.5, 0.4226], ["Si", 0.5, 0.8333, 0.4226], ["Si", 0.5, 0.3333, 0.4226], ["Si", 0.6667, 0.6667, 0.4226], ["Si", 0.8333, 0.0, 0.4226], ["Si", 0.6667, 0.1667, 0.4226], ["Si", 0.8333, 0.5, 0.4226], ["Si", 0.0, 0.8333, 0.4226], ["Si", 0.0, 0.3333, 0.4226], ["C", 1.0, 0.5, 0.4093], ["C", 0.1667, 0.8333, 0.4093], ["C", 0.0, 0.0, 0.4093], ["C", 0.1667, 0.3333, 0.4093], ["C", 0.3333, 0.6667, 0.4093], ["C", 0.3333, 0.1667, 0.4093], ["C", 0.5, 0.5, 0.4093], ["C", 0.6667, 0.8333, 0.4093], ["C", 0.5, 1.0, 0.4093], ["C", 0.6667, 0.3333, 0.4093], ["C", 0.8333, 0.6667, 0.4093], ["C", 0.8333, 0.1667, 0.4093], ["Si", 1.0, 0.5, 0.369], ["Si", 0.1667, 0.8333, 0.369], ["Si", 0.0, 0.0, 0.369], ["Si", 0.1667, 0.3333, 0.369], ["Si", 0.3333, 0.6667, 0.369], ["Si", 0.3333, 0.1667, 0.369], ["Si", 0.5, 0.5, 0.369], ["Si", 0.6667, 0.8333, 0.369], ["Si", 0.5, 1.0, 0.369], ["Si", 0.6667, 0.3333, 0.369], ["Si", 0.8333, 0.6667, 0.369], ["Si", 0.8333, 0.1667, 0.369], ["C", 0.1667, 0.6667, 0.3556], ["C", 0.3333, 0.0, 0.3556], ["C", 0.1667, 0.1667, 0.3556], ["C", 0.3333, 0.5, 0.3556], ["C", 0.5, 0.8333, 0.3556], ["C", 0.5, 0.3333, 0.3556], ["C", 0.6667, 0.6667, 0.3556], ["C", 0.8333, 0.0, 0.3556], ["C", 0.6667, 0.1667, 0.3556], ["C", 0.8333, 0.5, 0.3556], ["C", 0.0, 0.8333, 0.3556], ["C", 0.0, 0.3333, 0.3556], ["H", 0.1667, 0.6667, 0.3328], ["H", 0.3333, 0.0, 0.3328], ["H", 0.1667, 0.1667, 0.3328], ["H", 0.3333, 0.5, 0.3328], ["H", 0.5, 0.8333, 0.3328], ["H", 0.5, 0.3333, 0.3328], ["H", 0.6667, 0.6667, 0.3328], ["H", 0.8333, 0.0, 0.3328], ["H", 0.6667, 0.1667, 0.3328], ["H", 0.8333, 0.5, 0.3328], ["H", 0.0, 0.8333, 0.3328], ["H", 0.0, 0.3333, 0.3328], ["Si", 0.0013, 0.4982, 0.002], ["Si", 0.1698, 0.8344, 0.0009], ["Si", 0.0054, 0.0039, 0.9997], ["Si", 0.1596, 0.3353, 0.0005], ["Si", 0.3359, 0.6637, 0.0009], ["Si", 0.3281, 0.1675, 0.0003], ["Si", 0.4966, 0.5031, 0.9995], ["Si", 0.6683, 0.8347, 0.9979], ["Si", 0.4928, 0.995, 0.0019], ["Si", 0.6698, 0.332, 0.0006], ["Si", 0.8348, 0.6646, 0.9976], ["Si", 0.8259, 0.1638, 0.0009], ["C", 0.1689, 0.667, 0.0133], ["C", 0.3311, 0.0023, 0.0142], ["C", 0.166, 0.1713, 0.0138], ["C", 0.3296, 0.497, 0.0142], ["C", 0.5005, 0.8322, 0.0135], ["C", 0.5006, 0.3348, 0.011], ["C", 0.6679, 0.6671, 0.0119], ["C", 0.8353, 0.0007, 0.012], ["C", 0.6606, 0.1624, 0.0142], ["C", 0.8341, 0.4997, 0.0133], ["C", 0.0009, 0.8334, 0.012], ["C", 0.9935, 0.3294, 0.0145], ["Si", 0.1673, 0.6669, 0.0539], ["Si", 0.3327, 0.0006, 0.0542], ["Si", 0.1664, 0.1677, 0.0539], ["Si", 0.3328, 0.4994, 0.054], ["Si", 0.5004, 0.8329, 0.0537], ["Si", 0.5002, 0.3339, 0.053], ["Si", 0.6671, 0.667, 0.0527], ["Si", 0.8337, 0.9999, 0.0531], ["Si", 0.6656, 0.1659, 0.0542], ["Si", 0.8332, 0.5002, 0.0537], ["Si", 0.9997, 0.8332, 0.0531], ["Si", 0.9987, 0.3322, 0.0543], ["C", 0.1667, 0.5, 0.0669], ["C", 0.3333, 0.8333, 0.0669], ["C", 0.1667, 1.0, 0.0669], ["C", 0.3333, 0.3333, 0.0669], ["C", 0.5, 0.6667, 0.0669], ["C", 0.5, 0.1667, 0.0669], ["C", 0.6667, 0.5, 0.0669], ["C", 0.8333, 0.8333, 0.0669], ["C", 0.6667, 1.0, 0.0669], ["C", 0.8333, 0.3333, 0.0669], ["C", 0.0, 0.6667, 0.0669], ["C", 0.0, 0.1667, 0.0669], ["Si", 0.1667, 0.5, 0.1072], ["Si", 0.3333, 0.8333, 0.1072], ["Si", 0.1667, 1.0, 0.1072], ["Si", 0.3333, 0.3333, 0.1072], ["Si", 0.5, 0.6667, 0.1072], ["Si", 0.5, 0.1667, 0.1072], ["Si", 0.6667, 0.5, 0.1072], ["Si", 0.8333, 0.8333, 0.1072], ["Si", 0.6667, 1.0, 0.1072], ["Si", 0.8333, 0.3333, 0.1072], ["Si", 0.0, 0.6667, 0.1072], ["Si", 0.0, 0.1667, 0.1072], ["C", 0.1667, 0.6667, 0.1206], ["C", 0.3333, 0.0, 0.1206], ["C", 0.1667, 0.1667, 0.1206], ["C", 0.3333, 0.5, 0.1206], ["C", 0.5, 0.8333, 0.1206], ["C", 0.5, 0.3333, 0.1206], ["C", 0.6667, 0.6667, 0.1206], ["C", 0.8333, 0.0, 0.1206], ["C", 0.6667, 0.1667, 0.1206], ["C", 0.8333, 0.5, 0.1206], ["C", 0.0, 0.8333, 0.1206], ["C", 0.0, 0.3333, 0.1206], ["Si", 0.1667, 0.6667, 0.1608], ["Si", 0.3333, 0.0, 0.1608], ["Si", 0.1667, 0.1667, 0.1608], ["Si", 0.3333, 0.5, 0.1608], ["Si", 0.5, 0.8333, 0.1608], ["Si", 0.5, 0.3333, 0.1608], ["Si", 0.6667, 0.6667, 0.1608], ["Si", 0.8333, 0.0, 0.1608], ["Si", 0.6667, 0.1667, 0.1608], ["Si", 0.8333, 0.5, 0.1608], ["Si", 0.0, 0.8333, 0.1608], ["Si", 0.0, 0.3333, 0.1608], ["C", 1.0, 0.5, 0.1741], ["C", 0.1667, 0.8333, 0.1741], ["C", 0.0, 0.0, 0.1741], ["C", 0.1667, 0.3333, 0.1741], ["C", 0.3333, 0.6667, 0.1741], ["C", 0.3333, 0.1667, 0.1741], ["C", 0.5, 0.5, 0.1741], ["C", 0.6667, 0.8333, 0.1741], ["C", 0.5, 1.0, 0.1741], ["C", 0.6667, 0.3333, 0.1741], ["C", 0.8333, 0.6667, 0.1741], ["C", 0.8333, 0.1667, 0.1741], ["Si", 1.0, 0.5, 0.2144], ["Si", 0.1667, 0.8333, 0.2144], ["Si", 0.0, 0.0, 0.2144], ["Si", 0.1667, 0.3333, 0.2144], ["Si", 0.3333, 0.6667, 0.2144], ["Si", 0.3333, 0.1667, 0.2144], ["Si", 0.5, 0.5, 0.2144], ["Si", 0.6667, 0.8333, 0.2144], ["Si", 0.5, 1.0, 0.2144], ["Si", 0.6667, 0.3333, 0.2144], ["Si", 0.8333, 0.6667, 0.2144], ["Si", 0.8333, 0.1667, 0.2144], ["C", 0.1667, 0.6667, 0.2278], ["C", 0.3333, 0.0, 0.2278], ["C", 0.1667, 0.1667, 0.2278], ["C", 0.3333, 0.5, 0.2278], ["C", 0.5, 0.8333, 0.2278], ["C", 0.5, 0.3333, 0.2278], ["C", 0.6667, 0.6667, 0.2278], ["C", 0.8333, 0.0, 0.2278], ["C", 0.6667, 0.1667, 0.2278], ["C", 0.8333, 0.5, 0.2278], ["C", 0.0, 0.8333, 0.2278], ["C", 0.0, 0.3333, 0.2278], ["H", 0.1667, 0.6667, 0.2506], ["H", 0.3333, 0.0, 0.2506], ["H", 0.1667, 0.1667, 0.2506], ["H", 0.3333, 0.5, 0.2506], ["H", 0.5, 0.8333, 0.2506], ["H", 0.5, 0.3333, 0.2506], ["H", 0.6667, 0.6667, 0.2506], ["H", 0.8333, 0.0, 0.2506], ["H", 0.6667, 0.1667, 0.2506], ["H", 0.8333, 0.5, 0.2506], ["H", 0.0, 0.8333, 0.2506], ["H", 0.0, 0.3333, 0.2506], ["O", 0.3403, 0.1551, 0.6182], ["O", 0.9632, 0.1537, 0.8328], ["O", 0.1706, 0.1315, 0.9229], ["O", 0.6656, 0.1697, 0.9259], ["O", 0.8214, 0.7363, 0.7008], ["La", 0.6196, 0.1969, 0.7061], ["B", 0.2525, 0.135, 0.7692], ["B", 0.2688, 0.8897, 0.8396], ["O", 0.0398, 0.3268, 0.6636], ["O", 0.6796, 0.3454, 0.6184], ["O", 0.3862, 0.5326, 0.8241], ["O", 0.7125, 0.1076, 0.8374], ["B", 0.4056, 0.6297, 0.8954], ["B", 0.1036, 0.0233, 0.9027], ["O", 0.9973, 0.3373, 0.7279], ["La", 0.904, 0.5486, 0.9263], ["O", 0.0487, 0.5756, 0.7416], ["B", 0.474, 0.374, 0.767], ["O", 0.2855, 0.5169, 0.8872], ["O", 0.9444, 0.7826, 0.7894], ["O", 0.1365, 0.3441, 0.9654], ["O", 0.1481, 0.0172, 0.7843], ["O", 0.688, 0.6791, 0.6577], ["La", 0.625, 0.9129, 0.9196], ["O", 0.8087, 0.4035, 0.7333], ["O", 0.1364, 0.7549, 0.8451], ["O", 0.9739, 0.0004, 0.6169], ["O", 0.3007, 0.1565, 0.9653], ["O", 0.1674, 0.7195, 0.8948], ["O", 0.6898, 0.3189, 0.9655], ["B", 0.8211, 0.0701, 0.829], ["B", 0.2108, 0.8492, 0.9081], ["B", 0.8155, 0.7238, 0.6724], ["B", 0.2834, 0.6171, 0.6708], ["O", 0.524, 0.0956, 0.7827], ["B", 0.6684, 0.5281, 0.8401], ["O", 0.2824, 0.7656, 0.7296], ["O", 0.5209, 0.4205, 0.84], ["B", 0.0812, 0.6928, 0.8701], ["O", 0.4771, 0.9557, 0.7053], ["O", 0.3819, 0.7122, 0.6888], ["B", 0.384, 0.8167, 0.7075], ["O", 0.2398, 0.5263, 0.7331], ["B", 0.6562, 0.2494, 0.9024], ["La", 0.4917, 0.1808, 0.8252], ["O", 0.4673, 0.9802, 0.9663], ["B", 0.633, 0.6743, 0.6316], ["O", 0.3494, 0.6537, 0.9658], ["B", 0.9088, 0.202, 0.6682], ["O", 0.1912, 0.2947, 0.7162], ["O", 0.3396, 0.9101, 0.9234], ["B", 0.5884, 0.0329, 0.7706], ["B", 0.9457, 0.4321, 0.7342], ["O", 0.038, 0.0251, 0.965], ["B", 0.7113, 0.1221, 0.8667], ["O", 0.1711, 0.6366, 0.6599], ["B", 0.3836, 0.4188, 0.8372], ["La", 0.9738, 0.9127, 0.8331], ["O", 0.4994, 0.7568, 0.8814], ["B", 0.7006, 0.9566, 0.7538], ["O", 0.8475, 0.1385, 0.6175], ["O", 0.2395, 0.139, 0.7407], ["O", 0.4636, 0.6394, 0.9241], ["O", 0.03, 0.0311, 0.8811], ["B", 0.0592, 0.3991, 0.9509], ["O", 0.2934, 0.6714, 0.617], ["O", 0.4207, 0.1221, 0.6622], ["B", 0.1616, 0.617, 0.6313], ["B", 0.1648, 0.3824, 0.6484], ["O", 0.9108, 0.0717, 0.66], ["B", 0.3206, 0.1444, 0.6795], ["O", 0.7952, 0.1638, 0.9657], ["O", 0.1694, 0.3362, 0.6208], ["O", 0.2695, 0.3001, 0.8476], ["O", 0.0295, 0.529, 0.6179], ["O", 0.9513, 0.775, 0.6587], ["B", 0.335, 0.9135, 0.9527], ["O", 0.6059, 0.4624, 0.7771], ["O", 0.0162, 0.3835, 0.9242], ["B", 0.8619, 0.4704, 0.8574], ["O", 0.2864, 0.4963, 0.6605], ["B", 0.3187, 0.2762, 0.7241], ["O", 0.3947, 0.8971, 0.8341], ["O", 0.4767, 0.5168, 0.965], ["O", 0.1163, 0.8981, 0.9068], ["O", 0.0289, 0.8595, 0.7432], ["O", 0.5389, 0.5411, 0.6187], ["B", 0.4091, 0.0966, 0.6337], ["B", 0.1451, 0.3852, 0.7258], ["La", 0.9973, 0.0015, 0.7093], ["O", 0.7752, 0.073, 0.8846], ["O", 0.6923, 0.3859, 0.9055], ["O", 0.3923, 0.2487, 0.7002], ["O", 0.4759, 0.0285, 0.6202], ["B", 0.1927, 0.6248, 0.7353], ["O", 0.7067, 0.4122, 0.6703], ["B", 0.0417, 0.8844, 0.7714], ["O", 0.0157, 0.4867, 0.9672], ["La", 0.8007, 0.63, 0.7472], ["O", 0.2021, 0.8443, 0.9658], ["O", 0.7853, 0.9126, 0.7436], ["La", 0.5248, 0.7679, 0.8287], ["B", 0.7161, 0.2183, 0.9529], ["O", 0.6622, 0.8026, 0.6179], ["O", 0.251, 0.0067, 0.8403], ["O", 0.7239, 0.6701, 0.8402], ["B", 0.1695, 0.1059, 0.9514], ["O", 0.3696, 0.2478, 0.7833], ["O", 0.4293, 0.3911, 0.7407], ["B", 0.9092, 0.0654, 0.6311], ["O", 0.7701, 0.9318, 0.8199], ["O", 0.8486, 0.6523, 0.9637], ["B", 0.6954, 0.3844, 0.6447], ["O", 0.6955, 0.0877, 0.7486], ["La", 0.0831, 0.2962, 0.8741], ["B", 0.9769, 0.7635, 0.6309], ["O", 0.586, 0.8991, 0.7752], ["O", 0.9342, 0.6078, 0.8736], ["O", 0.8538, 0.6782, 0.6149], ["O", 0.6167, 0.1713, 0.8768], ["O", 0.7959, 0.1933, 0.6807], ["O", 0.9148, 0.3842, 0.8618], ["O", 0.1793, 0.0646, 0.6772], ["B", 0.4284, 0.5997, 0.9517], ["O", 0.7464, 0.4497, 0.8411], ["O", 0.115, 0.8218, 0.6183], ["O", 0.6665, 0.8434, 0.9639]]}, "structure_after_r2scan": {"lattice_angstrom": [[9.228, 5.328, 0.0], [-9.228, 5.328, 0.0], [0.0, 0.0, 46.972]], "sites_fractional": [["Si", 0.0043, 0.5026, 0.5832], ["Si", 0.1562, 0.8308, 0.5833], ["Si", 0.9947, 0.9986, 0.5821], ["Si", 0.1692, 0.3339, 0.5855], ["Si", 0.3266, 0.6674, 0.5829], ["Si", 0.3329, 0.1629, 0.5839], ["Si", 0.5054, 0.506, 0.584], ["Si", 0.6642, 0.8266, 0.5833], ["Si", 0.4943, 0.0014, 0.5848], ["Si", 0.6694, 0.3351, 0.5833], ["Si", 0.8359, 0.6678, 0.5804], ["Si", 0.8349, 0.1604, 0.5837], ["C", 0.1637, 0.6689, 0.5687], ["C", 0.328, 0.9958, 0.57], ["C", 0.167, 0.167, 0.5713], ["C", 0.3342, 0.5014, 0.5714], ["C", 0.4984, 0.8345, 0.572], ["C", 0.5003, 0.334, 0.5714], ["C", 0.6679, 0.6656, 0.5684], ["C", 0.8281, 0.9951, 0.5689], ["C", 0.6672, 0.1658, 0.5717], ["C", 0.835, 0.4985, 0.5699], ["C", 0.9983, 0.8362, 0.5682], ["C", 0.0009, 0.3323, 0.5714], ["Si", 0.1661, 0.6674, 0.5294], ["Si", 0.3317, 0.9984, 0.53], ["Si", 0.167, 0.1669, 0.5304], ["Si", 0.3333, 0.4999, 0.5305], ["Si", 0.4997, 0.834, 0.5306], ["Si", 0.5, 0.3337, 0.5304], ["Si", 0.6669, 0.6667, 0.5292], ["Si", 0.8319, 0.9985, 0.5294], ["Si", 0.6669, 0.1662, 0.5305], ["Si", 0.8337, 0.4992, 0.5296], ["Si", 0.0001, 0.8344, 0.529], ["Si", 0.0004, 0.3332, 0.5305], ["C", 0.1667, 0.5, 0.5165], ["C", 0.3333, 0.8333, 0.5165], ["C", 0.1667, 1.0, 0.5165], ["C", 0.3333, 0.3333, 0.5165], ["C", 0.5, 0.6667, 0.5165], ["C", 0.5, 0.1667, 0.5165], ["C", 0.6667, 0.5, 0.5165], ["C", 0.8333, 0.8333, 0.5165], ["C", 0.6667, 1.0, 0.5165], ["C", 0.8333, 0.3333, 0.5165], ["C", 0.0, 0.6667, 0.5165], ["C", 0.0, 0.1667, 0.5165], ["Si", 0.1667, 0.5, 0.4762], ["Si", 0.3333, 0.8333, 0.4762], ["Si", 0.1667, 1.0, 0.4762], ["Si", 0.3333, 0.3333, 0.4762], ["Si", 0.5, 0.6667, 0.4762], ["Si", 0.5, 0.1667, 0.4762], ["Si", 0.6667, 0.5, 0.4762], ["Si", 0.8333, 0.8333, 0.4762], ["Si", 0.6667, 1.0, 0.4762], ["Si", 0.8333, 0.3333, 0.4762], ["Si", 0.0, 0.6667, 0.4762], ["Si", 0.0, 0.1667, 0.4762], ["C", 0.1667, 0.6667, 0.4628], ["C", 0.3333, 0.0, 0.4628], ["C", 0.1667, 0.1667, 0.4628], ["C", 0.3333, 0.5, 0.4628], ["C", 0.5, 0.8333, 0.4628], ["C", 0.5, 0.3333, 0.4628], ["C", 0.6667, 0.6667, 0.4628], ["C", 0.8333, 0.0, 0.4628], ["C", 0.6667, 0.1667, 0.4628], ["C", 0.8333, 0.5, 0.4628], ["C", 0.0, 0.8333, 0.4628], ["C", 0.0, 0.3333, 0.4628], ["Si", 0.1667, 0.6667, 0.4226], ["Si", 0.3333, 0.0, 0.4226], ["Si", 0.1667, 0.1667, 0.4226], ["Si", 0.3333, 0.5, 0.4226], ["Si", 0.5, 0.8333, 0.4226], ["Si", 0.5, 0.3333, 0.4226], ["Si", 0.6667, 0.6667, 0.4226], ["Si", 0.8333, 0.0, 0.4226], ["Si", 0.6667, 0.1667, 0.4226], ["Si", 0.8333, 0.5, 0.4226], ["Si", 0.0, 0.8333, 0.4226], ["Si", 0.0, 0.3333, 0.4226], ["C", 1.0, 0.5, 0.4093], ["C", 0.1667, 0.8333, 0.4093], ["C", 0.0, 0.0, 0.4093], ["C", 0.1667, 0.3333, 0.4093], ["C", 0.3333, 0.6667, 0.4093], ["C", 0.3333, 0.1667, 0.4093], ["C", 0.5, 0.5, 0.4093], ["C", 0.6667, 0.8333, 0.4093], ["C", 0.5, 1.0, 0.4093], ["C", 0.6667, 0.3333, 0.4093], ["C", 0.8333, 0.6667, 0.4093], ["C", 0.8333, 0.1667, 0.4093], ["Si", 1.0, 0.5, 0.369], ["Si", 0.1667, 0.8333, 0.369], ["Si", 0.0, 0.0, 0.369], ["Si", 0.1667, 0.3333, 0.369], ["Si", 0.3333, 0.6667, 0.369], ["Si", 0.3333, 0.1667, 0.369], ["Si", 0.5, 0.5, 0.369], ["Si", 0.6667, 0.8333, 0.369], ["Si", 0.5, 1.0, 0.369], ["Si", 0.6667, 0.3333, 0.369], ["Si", 0.8333, 0.6667, 0.369], ["Si", 0.8333, 0.1667, 0.369], ["C", 0.1667, 0.6667, 0.3556], ["C", 0.3333, 0.0, 0.3556], ["C", 0.1667, 0.1667, 0.3556], ["C", 0.3333, 0.5, 0.3556], ["C", 0.5, 0.8333, 0.3556], ["C", 0.5, 0.3333, 0.3556], ["C", 0.6667, 0.6667, 0.3556], ["C", 0.8333, 0.0, 0.3556], ["C", 0.6667, 0.1667, 0.3556], ["C", 0.8333, 0.5, 0.3556], ["C", 0.0, 0.8333, 0.3556], ["C", 0.0, 0.3333, 0.3556], ["H", 0.1667, 0.6667, 0.3328], ["H", 0.3333, 0.0, 0.3328], ["H", 0.1667, 0.1667, 0.3328], ["H", 0.3333, 0.5, 0.3328], ["H", 0.5, 0.8333, 0.3328], ["H", 0.5, 0.3333, 0.3328], ["H", 0.6667, 0.6667, 0.3328], ["H", 0.8333, 0.0, 0.3328], ["H", 0.6667, 0.1667, 0.3328], ["H", 0.8333, 0.5, 0.3328], ["H", 0.0, 0.8333, 0.3328], ["H", 0.0, 0.3333, 0.3328], ["Si", 0.0018, 0.4987, 0.0017], ["Si", 0.1726, 0.8351, 0.0007], ["Si", 0.0055, 0.0034, 0.9997], ["Si", 0.1612, 0.336, 0.0003], ["Si", 0.3369, 0.6647, 0.0008], ["Si", 0.3285, 0.1669, 0.0002], ["Si", 0.4981, 0.5043, 0.9992], ["Si", 0.6694, 0.8353, 0.998], ["Si", 0.4958, 0.9971, 0.0023], ["Si", 0.6698, 0.3319, 0.0001], ["Si", 0.8366, 0.6649, 0.9971], ["Si", 0.828, 0.1656, 0.0007], ["C", 0.1695, 0.667, 0.0133], ["C", 0.3327, 0.0031, 0.0145], ["C", 0.1664, 0.1714, 0.0137], ["C", 0.331, 0.4976, 0.0142], ["C", 0.5015, 0.8331, 0.0136], ["C", 0.5009, 0.3351, 0.0108], ["C", 0.6694, 0.6675, 0.0118], ["C", 0.8363, 0.0017, 0.012], ["C", 0.6627, 0.164, 0.0144], ["C", 0.8343, 0.4994, 0.0131], ["C", 0.0026, 0.8338, 0.0119], ["C", 0.9952, 0.3305, 0.0145], ["Si", 0.1673, 0.6668, 0.0537], ["Si", 0.3329, 0.0006, 0.0541], ["Si", 0.1665, 0.1678, 0.0537], ["Si", 0.3328, 0.4994, 0.0538], ["Si", 0.5005, 0.8328, 0.0536], ["Si", 0.5002, 0.3339, 0.0528], ["Si", 0.6674, 0.6669, 0.0525], ["Si", 0.834, 0.0002, 0.053], ["Si", 0.666, 0.1661, 0.0541], ["Si", 0.8332, 0.5, 0.0533], ["Si", 0.0001, 0.8331, 0.0529], ["Si", 0.9989, 0.3322, 0.0541], ["C", 0.1667, 0.5, 0.0669], ["C", 0.3333, 0.8333, 0.0669], ["C", 0.1667, 1.0, 0.0669], ["C", 0.3333, 0.3333, 0.0669], ["C", 0.5, 0.6667, 0.0669], ["C", 0.5, 0.1667, 0.0669], ["C", 0.6667, 0.5, 0.0669], ["C", 0.8333, 0.8333, 0.0669], ["C", 0.6667, 1.0, 0.0669], ["C", 0.8333, 0.3333, 0.0669], ["C", 0.0, 0.6667, 0.0669], ["C", 0.0, 0.1667, 0.0669], ["Si", 0.1667, 0.5, 0.1072], ["Si", 0.3333, 0.8333, 0.1072], ["Si", 0.1667, 1.0, 0.1072], ["Si", 0.3333, 0.3333, 0.1072], ["Si", 0.5, 0.6667, 0.1072], ["Si", 0.5, 0.1667, 0.1072], ["Si", 0.6667, 0.5, 0.1072], ["Si", 0.8333, 0.8333, 0.1072], ["Si", 0.6667, 1.0, 0.1072], ["Si", 0.8333, 0.3333, 0.1072], ["Si", 0.0, 0.6667, 0.1072], ["Si", 0.0, 0.1667, 0.1072], ["C", 0.1667, 0.6667, 0.1206], ["C", 0.3333, 0.0, 0.1206], ["C", 0.1667, 0.1667, 0.1206], ["C", 0.3333, 0.5, 0.1206], ["C", 0.5, 0.8333, 0.1206], ["C", 0.5, 0.3333, 0.1206], ["C", 0.6667, 0.6667, 0.1206], ["C", 0.8333, 0.0, 0.1206], ["C", 0.6667, 0.1667, 0.1206], ["C", 0.8333, 0.5, 0.1206], ["C", 0.0, 0.8333, 0.1206], ["C", 0.0, 0.3333, 0.1206], ["Si", 0.1667, 0.6667, 0.1608], ["Si", 0.3333, 0.0, 0.1608], ["Si", 0.1667, 0.1667, 0.1608], ["Si", 0.3333, 0.5, 0.1608], ["Si", 0.5, 0.8333, 0.1608], ["Si", 0.5, 0.3333, 0.1608], ["Si", 0.6667, 0.6667, 0.1608], ["Si", 0.8333, 0.0, 0.1608], ["Si", 0.6667, 0.1667, 0.1608], ["Si", 0.8333, 0.5, 0.1608], ["Si", 0.0, 0.8333, 0.1608], ["Si", 0.0, 0.3333, 0.1608], ["C", 1.0, 0.5, 0.1741], ["C", 0.1667, 0.8333, 0.1741], ["C", 0.0, 0.0, 0.1741], ["C", 0.1667, 0.3333, 0.1741], ["C", 0.3333, 0.6667, 0.1741], ["C", 0.3333, 0.1667, 0.1741], ["C", 0.5, 0.5, 0.1741], ["C", 0.6667, 0.8333, 0.1741], ["C", 0.5, 1.0, 0.1741], ["C", 0.6667, 0.3333, 0.1741], ["C", 0.8333, 0.6667, 0.1741], ["C", 0.8333, 0.1667, 0.1741], ["Si", 1.0, 0.5, 0.2144], ["Si", 0.1667, 0.8333, 0.2144], ["Si", 0.0, 0.0, 0.2144], ["Si", 0.1667, 0.3333, 0.2144], ["Si", 0.3333, 0.6667, 0.2144], ["Si", 0.3333, 0.1667, 0.2144], ["Si", 0.5, 0.5, 0.2144], ["Si", 0.6667, 0.8333, 0.2144], ["Si", 0.5, 1.0, 0.2144], ["Si", 0.6667, 0.3333, 0.2144], ["Si", 0.8333, 0.6667, 0.2144], ["Si", 0.8333, 0.1667, 0.2144], ["C", 0.1667, 0.6667, 0.2278], ["C", 0.3333, 0.0, 0.2278], ["C", 0.1667, 0.1667, 0.2278], ["C", 0.3333, 0.5, 0.2278], ["C", 0.5, 0.8333, 0.2278], ["C", 0.5, 0.3333, 0.2278], ["C", 0.6667, 0.6667, 0.2278], ["C", 0.8333, 0.0, 0.2278], ["C", 0.6667, 0.1667, 0.2278], ["C", 0.8333, 0.5, 0.2278], ["C", 0.0, 0.8333, 0.2278], ["C", 0.0, 0.3333, 0.2278], ["H", 0.1667, 0.6667, 0.2506], ["H", 0.3333, 0.0, 0.2506], ["H", 0.1667, 0.1667, 0.2506], ["H", 0.3333, 0.5, 0.2506], ["H", 0.5, 0.8333, 0.2506], ["H", 0.5, 0.3333, 0.2506], ["H", 0.6667, 0.6667, 0.2506], ["H", 0.8333, 0.0, 0.2506], ["H", 0.6667, 0.1667, 0.2506], ["H", 0.8333, 0.5, 0.2506], ["H", 0.0, 0.8333, 0.2506], ["H", 0.0, 0.3333, 0.2506], ["O", 0.3451, 0.1497, 0.6183], ["O", 0.0024, 0.1399, 0.8325], ["O", 0.1701, 0.1039, 0.9224], ["O", 0.676, 0.1727, 0.925], ["O", 0.8174, 0.7095, 0.7005], ["La", 0.6351, 0.1833, 0.7083], ["B", 0.2613, 0.0964, 0.769], ["B", 0.3113, 0.8937, 0.8356], ["O", 0.058, 0.3153, 0.6651], ["O", 0.6808, 0.3399, 0.6187], ["O", 0.4363, 0.5278, 0.8231], ["O", 0.7551, 0.1015, 0.8376], ["B", 0.4308, 0.6383, 0.8944], ["B", 0.1066, 0.9905, 0.903], ["O", 0.0104, 0.3152, 0.7292], ["La", 0.9333, 0.5733, 0.925], ["O", 0.0663, 0.5569, 0.7403], ["B", 0.4794, 0.3353, 0.7683], ["O", 0.3157, 0.5267, 0.8842], ["O", 0.9508, 0.7453, 0.788], ["O", 0.1398, 0.346, 0.9654], ["O", 0.1588, 0.9748, 0.7833], ["O", 0.6885, 0.6703, 0.6571], ["La", 0.6513, 0.9229, 0.9192], ["O", 0.8234, 0.3827, 0.7355], ["O", 0.1792, 0.7547, 0.839], ["O", 0.9739, 0.994, 0.6168], ["O", 0.2995, 0.1517, 0.9654], ["O", 0.2292, 0.7497, 0.8879], ["O", 0.6851, 0.3147, 0.9651], ["B", 0.8599, 0.0614, 0.8283], ["B", 0.2357, 0.8471, 0.9068], ["B", 0.8129, 0.7072, 0.6722], ["B", 0.297, 0.6077, 0.6694], ["O", 0.5673, 0.0926, 0.778], ["B", 0.7106, 0.5233, 0.841], ["O", 0.2957, 0.7475, 0.7269], ["O", 0.5642, 0.4139, 0.8416], ["B", 0.1327, 0.6982, 0.8649], ["O", 0.4972, 0.9454, 0.7061], ["O", 0.4021, 0.7113, 0.6851], ["B", 0.4018, 0.8059, 0.7058], ["O", 0.2542, 0.5078, 0.7277], ["B", 0.6924, 0.2577, 0.9004], ["La", 0.5406, 0.1808, 0.822], ["O", 0.476, 0.9887, 0.9669], ["B", 0.6324, 0.6692, 0.6315], ["O", 0.351, 0.6558, 0.9659], ["B", 0.9207, 0.197, 0.6688], ["O", 0.1996, 0.2669, 0.7172], ["O", 0.3567, 0.9125, 0.9241], ["B", 0.62, 0.0136, 0.7684], ["B", 0.9617, 0.4128, 0.7351], ["O", 0.036, 0.0213, 0.9649], ["B", 0.7574, 0.1304, 0.8664], ["O", 0.1758, 0.6177, 0.6602], ["B", 0.4295, 0.4162, 0.8381], ["La", 0.0057, 0.8981, 0.8313], ["O", 0.535, 0.7651, 0.8813], ["B", 0.7144, 0.9143, 0.7547], ["O", 0.8502, 0.1345, 0.6178], ["O", 0.2459, 0.1076, 0.7408], ["O", 0.4704, 0.6489, 0.9244], ["O", 0.0443, 0.9963, 0.8796], ["B", 0.0696, 0.408, 0.9505], ["O", 0.2945, 0.6657, 0.6169], ["O", 0.4305, 0.1114, 0.6617], ["B", 0.1635, 0.6067, 0.6316], ["B", 0.1771, 0.3734, 0.6484], ["O", 0.9128, 0.0629, 0.6602], ["B", 0.3316, 0.1282, 0.6799], ["O", 0.8014, 0.169, 0.9655], ["O", 0.1725, 0.3297, 0.6203], ["O", 0.3124, 0.3032, 0.8494], ["O", 0.0307, 0.5242, 0.618], ["O", 0.9517, 0.7673, 0.6587], ["B", 0.3452, 0.9174, 0.9531], ["O", 0.6125, 0.4152, 0.7787], ["O", 0.0427, 0.4062, 0.9232], ["B", 0.9116, 0.4684, 0.8542], ["O", 0.3012, 0.4877, 0.6595], ["B", 0.3257, 0.2495, 0.7253], ["O", 0.4396, 0.9041, 0.8305], ["O", 0.4793, 0.5199, 0.9647], ["O", 0.1167, 0.8638, 0.9101], ["O", 0.0378, 0.8239, 0.7417], ["O", 0.5386, 0.5372, 0.6182], ["B", 0.4142, 0.089, 0.6332], ["B", 0.1566, 0.3626, 0.725], ["La", 0.0095, 0.9694, 0.7091], ["O", 0.8195, 0.0878, 0.8861], ["O", 0.7399, 0.3974, 0.903], ["O", 0.4027, 0.2271, 0.7014], ["O", 0.478, 0.0198, 0.6193], ["B", 0.2072, 0.6056, 0.7322], ["O", 0.7091, 0.4031, 0.6708], ["B", 0.0503, 0.8449, 0.7701], ["O", 0.017, 0.4882, 0.9669], ["La", 0.7982, 0.6052, 0.7478], ["O", 0.211, 0.8458, 0.9658], ["O", 0.7891, 0.8548, 0.7463], ["La", 0.5601, 0.7629, 0.8284], ["B", 0.7195, 0.2204, 0.9524], ["O", 0.6619, 0.7984, 0.6179], ["O", 0.2933, 0.0096, 0.8377], ["O", 0.764, 0.6654, 0.8423], ["B", 0.1684, 0.0934, 0.9513], ["O", 0.3765, 0.2065, 0.7836], ["O", 0.435, 0.3618, 0.7428], ["B", 0.9096, 0.0588, 0.6314], ["O", 0.8049, 0.9256, 0.8173], ["O", 0.8535, 0.654, 0.9633], ["B", 0.6971, 0.3758, 0.6452], ["O", 0.727, 0.0504, 0.7468], ["La", 0.1207, 0.2925, 0.873], ["B", 0.9782, 0.759, 0.6309], ["O", 0.5995, 0.8735, 0.7754], ["O", 0.9899, 0.6042, 0.8705], ["O", 0.8552, 0.6747, 0.6148], ["O", 0.6616, 0.1809, 0.8748], ["O", 0.8112, 0.2002, 0.68], ["O", 0.9608, 0.3781, 0.8567], ["O", 0.1902, 0.0485, 0.6771], ["B", 0.4336, 0.606, 0.9517], ["O", 0.7931, 0.4501, 0.8391], ["O", 0.116, 0.8175, 0.6182], ["O", 0.6693, 0.8436, 0.9641]]}, "definitions": "The barrier for holes is the channel's valence edge less the insulator's, and that for electrons is the insulator's conduction edge less the channel's. By our own rule, the glass's valence edge passes over one filled level for every 20 anions, which in oxides usually puts it 0.2 to 0.7 eV under the highest, and with nitrogen can put it further. Its conduction edge passes over up to as many empty levels that are spread over fewer than ten atoms.", "run_times": ["r²SCAN and HSE06 on the channel's crystal (8 atoms): 8 s on 16 vCPUs (Intel Xeon).", "melt, quench and vibrations of the glass with PET-MAD, 6 runs (125 atoms): 1,100 to 3,054 s each on 4 vCPUs (AMD EPYC, Intel Xeon).", "r²SCAN relaxation of the glass in the DFT code, 6 runs (125 atoms): 341 to 1,145 s each on 16 vCPUs (AMD EPYC, Intel Xeon).", "levels of the glass in the DFT code, once with HSE06 and twice with dielectric-dependent PBE0, 6 runs (125 atoms): 296 to 749 s each on 16 vCPUs (AMD EPYC, Intel Xeon).", "melt and quench of the insulator on the channel with PET-MAD, 10 runs (295 atoms): 1,241 to 2,439 s each on 16 vCPUs (AMD EPYC).", "r²SCAN relaxation of the stack in the DFT code, 10 runs (391 atoms): 272 to 603 s each on 16 vCPUs (AMD EPYC, Intel Xeon)."]}